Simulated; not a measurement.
{"formula": "Tl3Cu2ZnF9", "space_group": "P-3m1", "property": "band gap", "method": {"name": "HSE06, without phonons or spin–orbit coupling", "program": "dft", "known_error": "In our tests on 44 magnetic insulators of 3d metals, HSE06 missed the measured gap, mostly an edge of absorption, by 0.7 eV on average, and was usually too wide."}, "notes": ["The least direct gap is taken within one spin.", "Spin–orbit coupling, which is left out, may narrow this gap.", "In our tests on 202 insulators with thallium, it took 0.15 eV off the gap in the median, and up to 1.0.", "HSE06's band edges were sought on its k-mesh, at points where the ground state's bands lie at or near their edges, and where its own levels pointed to a narrower gap. So a place that symmetry doesn't fix is usually taken from those bands, and is only rough.", "Excitations within a partly filled d shell can absorb light far below this gap.", "HSE06 with spin–orbit coupling isn't set up here for magnets.", "Coordinates of k are in the reciprocal axes of the conventional cell.", "The remaining notes are on the crystal's structure and ground state.", "Without a U, r²SCAN can turn an insulating oxide or halide with moments into a metal.", "r²SCAN can give a metal moments that are too large, or that the real one lacks, and can choose the wrong order."], "caution": "Some of these results are doubtful; see the notes after them.", "values": {"band_gap_eV": 2.51, "gap_type": "indirect, but nearly direct", "valence_top_at": "M", "conduction_bottom_at": "near k = (0.49, 0, 0)", "least_direct_gap_eV": 2.52, "least_direct_gap_at": "near k = (0.49, 0, 0)", "band_gap_with_spin_orbit_eV": null, "sizes_of_the_largest_moments_within_atomic_spheres_μB": {"Cu": 0.86}}, "structure": {"cell": {"a": 5.8, "c": 7.1}, "sites": [["Tl", "1a", 0, 0, 0], ["Tl", "2d", "1/3", "2/3", 0.336], ["Cu", "2d", "1/3", "2/3", 0.8372], ["Zn", "1b", 0, 0, 0.5], ["F", "3e", 0.5, 0, 0], ["F", "6i", 0.1669, 0.8331, 0.6679]], "relaxed_in": "r²SCAN", "starting_structure": "a calculated one from the Alexandria database"}, "ground_state": {"method": "r²SCAN", "program": "dft", "energy_above_hull_meV_per_atom": 34, "band_gap_eV": 0.0, "band_gap_with_spin_orbit_eV": 0.0, "magnetic_order": "ferromagnetic", "kind_of_order_is_decided_in_this_method": false}, "notes_on_the_results": {"notes": ["Both edges belong to the minority spin.", "HSE06's state is the lower of two that were found with the d or f orbitals filled differently, by 81 meV per atom.", "The structure was relaxed as a metal's, since r²SCAN leaves it no gap.", "The remaining notes are on the crystal's structure and ground state.", "The magnetic order is undecided, since the lowest states are too close to rank with confidence.", "The Cu ions lie on a symmetry axis and, by a rough count from the net moment, may have their d level partly filled, and no run started from a Jahn–Teller distortion that alternates from ion to ion. So r²SCAN could have missed a gap that needs such a distortion, or an order of the orbitals or charges."]}, "run_times": {"this_property": ["HSE06 single point with band energies (15 atoms, 100 k-points, bands at 7 k-points, spin-polarised): 8.9 min on 16 vCPUs (Intel Xeon).", "PBEsol+U single point, 6 runs (15 atoms, 18 k-points, spin-polarised): 6 to 16 s each on 4 vCPUs (Intel Xeon), summing to 77 s.", "PBEsol+U search for the lowest filling of the orbitals (15 atoms, 18 k-points, spin-polarised, light settings): 3.0 min on 4 vCPUs (Intel Xeon).", "HSE06 single point with band energies, 3 runs (15 atoms, 100 k-points, spin-polarised): from 3.8 min (bands at 20 k-points) to 6.8 min (bands at 7 k-points) on 16 vCPUs (Intel Xeon), summing to 16 min.", "Together these used 6.9 vCPU-hours."]}}